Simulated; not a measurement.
{"formula": "BeSiAs2", "space_group": "I-42d", "property": "band gap", "method": {"name": "HSE06, without phonons or spin–orbit coupling, but for the values that name the coupling", "program": "dft", "known_error": "In our tests on 150 semiconductors to which it gave 1 to 4 eV, HSE06 missed the measured gap by 0.3 eV on average, and was up to about 1 eV too narrow in ionic ones."}, "notes": ["In our tests on 16 gaps under 4 eV, HSE06 with the coupling was 0.2 eV narrower than measured on average, and it can be 1 eV narrower in an ionic crystal.", "Coordinates of k are in the reciprocal axes of the conventional cell."], "structure": {"cell": {"a": 5.334, "c": 10.645}, "sites": [["Be", "4a", 0, 0, 0], ["Si", "4b", 0, 0, 0.5], ["As", "8d", 0.2331, 0.25, 0.125]], "relaxed_in": "r²SCAN", "starting_structure": "a calculated one from the Materials Project"}, "values": {"band_gap_eV": 1.66, "gap_type": "direct", "valence_top_at": "Γ", "conduction_bottom_at": "Γ", "least_direct_gap_eV": 1.66, "band_gap_with_spin_orbit_eV": 1.57}, "ground_state": {"method": "r²SCAN", "program": "dft", "energy_above_hull_meV_per_atom": 0, "band_gap_eV": 1.32, "magnetic_order": "none"}, "notes_on_the_results": {"notes": ["The conduction bands are as low at a point near k = (0.1, 0, 1), to within 0.01 eV.", "The gap with spin–orbit coupling is HSE06's, less the 0.09 eV that the coupling takes from the gap in r²SCAN on this structure."]}, "run_times": {"this_property": ["HSE06 single point with band energies (8 atoms, 5×5×5 k-mesh, bands at 2 k-points): 30 s on 16 vCPUs (AMD EPYC).", "r²SCAN+SOC single point with band energies (8 atoms, 75 k-points, with a search for the band edges): 22 s on 16 vCPUs (AMD EPYC).", "Together these used 14 vCPU-minutes.", "Of these, the runs added for a study of the band edges with spin–orbit coupling used 5.9 vCPU-minutes."]}}